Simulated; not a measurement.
{"formula": "LaAgTe2", "space_group": "P-42_1m", "property": "refractive index and optical absorption", "method": {"name": "r²SCAN+rVV10 by independent particles, moved to HSE06's gap, without excitons, local fields, phonons or spin–orbit coupling", "program": "dft", "known_error": "In our tests on 54 crystals with direct gaps over 1.2 eV, it missed the refractive index measured below the gap by 3% on average, while Abbe numbers were about a quarter too high, and absorption near the edge was often only half the measured."}, "notes": ["If p, d or f levels of Te form a band edge, spin–orbit coupling mixes them, which can brighten a weak or forbidden transition, though not one that parity forbids, and can shrink the spread between polarisations. r²SCAN+rVV10 misplaces the f levels of La, so the transitions from or to them are unreliable.", "The onsets share the error of HSE06's gap. In our tests on 80 compounds of Cu or Ag, HSE06 missed the measured gap by 0.35 eV on average, and was usually too narrow.", "The remaining notes are on the crystal's structure and ground state.", "r²SCAN+rVV10 puts Cu's and Ag's filled d levels too high, so such a compound's gap is typically 0.6 to 1.1 eV too narrow, and can close."], "caution": "Some of these results are doubtful; see the notes after them.", "structure": {"cell": {"a": 7.34, "c": 4.893}, "sites": [["Ag", "2a", 0, 0, 0], ["La", "2c", 0, 0.5, 0.2195], ["Te", "4e", 0.2007, 0.7007, 0.7323]], "relaxed_in": "r²SCAN+rVV10", "starting_structure": "a calculated one from the Alexandria database"}, "values": {"refractive_index_at_long_wavelengths": 2.92, "electronic_permittivity": 8.52, "refractive_index_at_589_nm": 3.48, "refractive_index_at_589_nm_by_polarisation": {"across c": 3.5, "along c": 3.43}, "birefringence_at_long_wavelengths": 0.1, "birefringence_at_589_nm": 0.072, "abbe_number": null, "onset_of_direct_absorption_at_1_per_μm_eV": 1.99, "onset_above_band_gap_eV": 0.34, "onset_of_direct_absorption_at_10_per_μm_eV": 2.62, "direct_absorption_at_589_nm_per_μm": 1.7, "efficiency_of_an_ideal_solar_cell_0.5_μm_thick_by_direct_absorption_percent": 17.8}, "ground_state": {"method": "r²SCAN+rVV10", "program": "dft", "energy_above_hull_meV_per_atom": 85, "magnetic_order": "none"}, "notes_on_the_results": {"notes": ["Every transition is moved up by 0.37 eV, which makes the least direct gap 1.64 eV, as in HSE06. That is also its band gap.", "The transition across r²SCAN+rVV10's least direct gap, at Γ, is forbidden or nearly so: its Kane energy 2|p|²/m is under 0.01 eV. The first transition at that point whose mean Kane energy is 1 eV or more lies 0.30 eV higher.", "Direct absorption that is under 1 per μm, but can still matter in a thick piece, begins at the least direct gap of 1.64 eV.", "Some polarisation reaches 1 per μm at 1.94 eV, and at 2.26 eV all of them do, a spread of 0.32 eV. By axis, it is first reached at 2.26 eV across c and 1.94 eV along c.", "Up to 9 eV, the mean ε₂, smoothed by 0.1 eV, has peaks of 14 at 3.4 eV and 7.7 at 6.3 eV.", "Light of 589 nm lies above the direct gap, so the index there is the real part of a complex one, which we haven't tested and which can change fast with the wavelength. The mean index rises by 0.7754 from 656 to 486 nm, for an Abbe number of 3.2, which doesn't count, since the crystal absorbs at or near those wavelengths.", "Sunlight (AM1.5G) offers 24.3 mA/cm² above the band gap of 1.64 eV, of which a film 500 nm thick on a mirror, with no reflection at its front, absorbs 14.5. With only the radiative loss of a perfect absorber with that gap, a film's efficiency would be 17.8%.", "The remaining notes are on the crystal's structure and ground state.", "Another structure of this formula, one from Alexandria in space group P2_1/c, lies 79 meV per atom below the crystal."]}, "run_times": {"this_property": ["HSE06 single point with band energies (8 atoms, 54 k-points, bands at 1 k-point): 17 s on 16 vCPUs (Intel Xeon).", "r²SCAN+rVV10 single point with independent-particle optics (8 atoms, 72 k-points, 36-point k-mesh for the optics, 132 bands, k·p interpolation between the k-points): 91 s on 4 vCPUs (AMD EPYC).", "r²SCAN+rVV10 single point with independent-particle optics (8 atoms, 72 k-points, 1 k-point for the optics, 38 empty bands): 37 s on 4 vCPUs (Intel Xeon).", "Together these used 13 vCPU-minutes."]}}